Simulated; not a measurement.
{"formula": "Na2UGeTe4", "space_group": "P2/m", "property": "refractive index and optical absorption", "method": {"name": "r²SCAN+rVV10 by independent particles, moved to HSE06's gap, without excitons, local fields, phonons or spin–orbit coupling", "program": "dft", "known_error": "We have no test on magnets, and in our tests on 54 other crystals with direct gaps over 1.2 eV, it missed the refractive index measured below the gap by 3% on average."}, "notes": ["Spin–orbit coupling, which is left out, splits a partly filled f shell, and may change the gap and this spectrum markedly.", "The onsets share the error of HSE06's gap. We have no test on such magnets, and in our tests on four magnetic dioxides of actinides HSE06 missed the measured gap by 0.3 eV on average.", "Coordinates of k are in the reciprocal axes of the conventional cell.", "The remaining notes are on the crystal's structure and ground state.", "A partly filled 5f shell has several states in r²SCAN, and a calculation can end in one that is up to 0.1 eV per atom above the lowest, with another gap and another ranking of the magnetic orders.", "The ground state's moments on uranium are the spins alone, without the orbital moments that spin–orbit coupling brings. The real moments on uranium, and their order, may be quite different, or they may vanish.", "Spin–orbit coupling, which is left out, splits the 5f bands of uranium, and may change the band gap markedly.", "r²SCAN+rVV10 can choose the wrong magnetic order, or give one to a crystal that really has none."], "caution": "Some of these results are doubtful; see the notes after them.", "values": {"refractive_index_at_long_wavelengths": 3.01, "electronic_permittivity": 9.06, "refractive_index_at_589_nm": 3.49, "refractive_index_at_589_nm_by_polarisation": {"perpendicular to the ab plane": 2.96, "along a": 3.59, "along b": 3.9}, "birefringence_at_long_wavelengths": 0.43, "birefringence_at_589_nm": 0.945, "abbe_number": null, "onset_of_direct_absorption_at_1_per_μm_eV": 1.59, "onset_above_band_gap_eV": 0.41, "onset_of_direct_absorption_at_10_per_μm_eV": 2.09, "direct_absorption_at_589_nm_per_μm": 10, "efficiency_of_an_ideal_solar_cell_0.5_μm_thick_by_direct_absorption_percent": 22.2}, "structure": {"cell": {"a": 7.631, "b": 4.417, "c": 7.684, "beta": 108.86}, "sites": [["Na", "1a", 0, 0, 0], ["Na", "1e", 0.5, 0.5, 0], ["U", "1f", 0, 0.5, 0.5], ["Ge", "1g", 0.5, 0, 0.5], ["Te", "2m", 0.2499, 0, 0.7328], ["Te", "2n", 0.2586, 0.5, 0.275]], "relaxed_in": "r²SCAN+rVV10", "starting_structure": "a calculated one from the Alexandria database"}, "ground_state": {"method": "r²SCAN+rVV10", "program": "dft", "energy_above_hull_meV_per_atom": 37, "magnetic_order": "ferromagnetic"}, "notes_on_the_results": {"notes": ["Every transition is moved up by 0.72 eV, which makes the least direct gap 1.18 eV, as in HSE06. That is also its band gap.", "The transition across r²SCAN+rVV10's least direct gap, at the zone-boundary point k = (0, 0.5, 0), is forbidden or nearly so: its Kane energy 2|p|²/m is under 0.01 eV. The first transition at that point whose mean Kane energy is 1 eV or more lies 1.50 eV higher.", "Direct absorption that is under 1 per μm, but can still matter in a thick piece, begins at the least direct gap of 1.18 eV.", "The polarisations' onsets lie close together: their spread, from where one reaches 1 per μm to where all do, is 0.06 eV.", "Up to 8 eV, the mean ε₂, smoothed by 0.1 eV, has peaks of 3.4 at 2.2 eV and 15 at 3.5 eV.", "Light of 589 nm lies above the direct gap, so the index there is the real part of a complex one, which we haven't tested and which can change fast with the wavelength. The mean index doesn't rise from 656 nm to 486, where it is 3.57 and 3.55, so it has no Abbe number.", "Sunlight (AM1.5G) offers 40.9 mA/cm² above the band gap of 1.18 eV, of which a film 500 nm thick on a mirror, with no reflection at its front, absorbs 27.5. With only the radiative loss of a perfect absorber with that gap, a film's efficiency would be 22.2%. That is as uncertain as the absorption near the edge.", "The shift exceeds the gap that it corrects, so the strength of the absorption near the edge is uncertain. Where that absorption is strong, the index is uncertain too, even at long wavelengths. In a magnet one shift for all transitions is crude, and those within an ion's own shell, which colour many such crystals, are missing. With uranium, spin–orbit coupling could lower the edge by anything from almost nothing to about 1.2 eV, and no value from this spectrum is corrected for that. If p, d or f levels of uranium and Te form a band edge, spin–orbit coupling mixes them, which can brighten a weak or forbidden transition, though not one that parity forbids. r²SCAN+rVV10 misplaces the f levels of uranium, so the transitions from or to them are unreliable.", "The remaining notes are on the crystal's structure and ground state.", "In r²SCAN+rVV10, a gap as narrow as this crystal's is often half the real one, or less."]}, "run_times": {"this_property": ["HSE06 single point with band energies, 2 runs (8 atoms, 45 k-points, bands at 8 k-points, spin-polarised): 3.9 to 18 min each on 16 vCPUs (AMD EPYC).", "PBEsol+U single point, 2 runs (8 atoms, 12 k-points, spin-polarised): 10 to 12 s each on 4 vCPUs.", "PBEsol+U search for the lowest filling of the orbitals (8 atoms, 12 k-points, spin-polarised, light settings): 45 s on 4 vCPUs (AMD EPYC).", "r²SCAN+rVV10 single point with independent-particle optics, 2 runs (8 atoms, 144 k-points, spin-polarised): 51 s (1 k-point for the optics, 24 empty bands) and 7.7 min (56 empty bands, k·p interpolation between the k-points) on 16 vCPUs (Intel Xeon).", "Together these used 8.2 vCPU-hours."]}}